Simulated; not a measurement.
{"material": "amorphous SiO₂/largely crystalline HfO₂ with an oxide layer of 50% Mg and 50% W", "family": "dipole layers between amorphous silica and largely crystalline hafnia", "design": {"dopant": "Mg", "codopant": "W", "share": 50}, "added_cations_1e14_per_cm2": {"Mg": 3.63, "W": 3.63}, "method": "Learned potentials made this structure. NEP89 quenched the two films, and PET-MAD relaxed them, and then, with every mass set to 25 u, melted the middle of the stack at 5000 K, held it at 3200 K for 4.5 ps, cooled it to 1400 K in 9 ps and then to 100 K, and relaxed it. r²SCAN at 500 eV (PAW, Γ point, dipole correction) then relaxed it for up to 12 steps, towards 0.12 eV/Å. Atoms tagged 0 stayed where the potentials put them, and those tagged 2 moved as one body. The undoped stacks' and crystalline oxides' values were calculated beforehand in the DFT code, with the same PAW files. A threshold shift is the vacuum step of a blank, which is the same stack with a layer of HfO₂, less this stack's.", "check_against_measurements": "This method missed its check: for six elements, differences between mean shifts were 0.32 V off, where 0.25 was allowed and predicting no change gives 0.44. That supports a large change's direction, and not its size. The other quantities are unchecked. No measured shift was compared for W.", "limits": "There is no silicon channel, gate metal or fixed charge, and the layer was put at the interface by hand. The potentials have no explicit long-range electrostatics. PET-MAD's energies favour large dipoles more than r²SCAN's do, so it probably exaggerates differences between layers. The slab's free faces can set its gap. The melt's height is fixed by an assumed volume for each oxide, which the added thickness mostly repeats.", "note": "This is one small glass. Its step scatters from glass to glass by 0.6 to 1.2 V, depending on the layer, so only the mean of many is a prediction. A state's shares are as the DFT code divides it among the atoms, and another division would give other shares.", "zero_of_the_shifts": "The blank only adds HfO₂ to HfO₂, which should shift nothing, yet its vacuum step lies 0.26 ± 0.05 V from that of the stack with no layer, for an unknown cause. So the zero of these shifts is unsure by about that much, and those from the blank were mostly more negative than the measured ones. This layer's mean shift is negative from the blank and positive from the stack with no layer, so the calculation doesn't show which way it moves a threshold.", "threshold_shift_of_all_cells_V": {"mean": -0.218, "standard_error": 0.084, "cells": 128, "mean_from_the_stack_with_no_layer": 0.047}, "r2SCAN": {"vacuum_step_hafnia_less_silica_eV": -1.714, "slab_gap_eV": 3.109, "highest_filled_state_shares": {"O": 0.94, "Si": 0.04, "Hf": 0.0, "W": 0.0, "Mg": 0.02}, "lowest_empty_state_shares": {"O": 0.37, "Si": 0.01, "Hf": 0.04, "W": 0.58, "Mg": 0.0}, "threshold_shift_V": 0.715, "largest_force_left_eV_per_angstrom": 0.069, "dopants": {"Mg": {"effective_coordination_number": 4.2, "oxygen_bond_angstrom": 2.003, "share_of_its_oxygens_on_Si": 0.17, "share_of_its_oxygens_on_Hf": 0.56}, "W": {"effective_coordination_number": 4.39, "oxygen_bond_angstrom": 1.831, "share_of_its_oxygens_on_Si": 0.2, "share_of_its_oxygens_on_Hf": 0.5}}, "Si_O_Si_bridges": 44, "oxygens_on_one_Si": 8, "O_O_bonds": 0}, "structure_from_the_learned_potentials": {"cell_angstrom": [10.5, 10.5, 30.0], "elements": "O O Si Si Si Si O Si O O O Si O O O O O O O O Si Si Si Si O O O O O O O Si O O O O O O Si O Si O O O Si Si Si Si O O Si Si Si O O O Si O O O O O O Si Si Si O O O O O O Hf O O O Hf O Hf O O Hf Hf O Hf O O O O Hf O Hf Hf O O O O O O O O O O O O O O O O Hf O O Hf Hf O Hf O O O O Hf Hf Hf O Hf Hf Hf Hf O O O O O O Hf O O O O Hf Hf O O Hf W O O O W O Mg Mg O W O O O O O O Mg Mg O O O O O W", "tags": "010000111110011101010010010000100010011011011011111011111011000100110000112111222221222122211122112221212111111212222112121212211211222112112121111111111111111111111111", "positions_angstrom": [[1.488, 1.186, 7.222], [3.711, 1.227, 10.426], [5.208, 3.607, 6.566], [2.001, 6.512, 8.787], [0.108, 1.765, 7.917], [2.524, 10.424, 6.996], [0.431, 5.338, 11.694], [7.871, 1.229, 12.187], [3.504, 1.205, 13.175], [5.246, 9.504, 10.068], [7.175, 2.667, 12.505], [10.142, 4.735, 8.217], [2.964, 9.984, 8.515], [7.885, 0.29, 13.466], [7.53, 8.594, 10.985], [6.382, 7.642, 16.304], [0.076, 7.246, 5.423], [9.108, 7.807, 12.853], [6.92, 10.474, 6.435], [6.464, 7.885, 13.759], [5.449, 0.636, 6.769], [6.545, 5.991, 6.708], [4.054, 4.684, 11.721], [3.738, 6.014, 6.431], [5.057, 3.62, 8.183], [6.667, 3.905, 10.225], [7.717, 6.801, 5.952], [5.443, 2.107, 6.089], [2.614, 6.814, 5.599], [1.752, 9.341, 6.064], [2.079, 7.042, 10.306], [5.653, 4.68, 9.246], [9.348, 0.839, 7.407], [1.266, 7.563, 7.791], [1.219, 7.621, 12.754], [9.539, 5.99, 7.396], [3.376, 6.123, 8.016], [4.467, 9.048, 15.112], [9.474, 5.46, 10.934], [9.103, 8.836, 6.538], [5.437, 7.72, 15.035], [0.17, 1.451, 9.49], [10.342, 3.314, 7.436], [9.408, 1.632, 11.775], [6.918, 4.085, 11.819], [9.23, 7.217, 6.352], [2.966, 1.702, 11.797], [8.006, 7.602, 14.158], [4.448, 5.19, 10.215], [9.302, 4.541, 9.604], [0.024, 0.815, 10.977], [4.172, 0.146, 9.394], [1.678, 6.401, 11.751], [8.218, 5.101, 11.92], [9.535, 7.039, 10.452], [10.069, 9.68, 11.048], [9.092, 8.379, 11.235], [7.96, 9.428, 8.632], [1.44, 1.117, 11.661], [7.235, 0.628, 10.777], [6.523, 4.466, 6.14], [3.907, 4.44, 6.003], [3.986, 0.092, 6.249], [6.892, 9.73, 9.998], [1.427, 7.761, 6.174], [8.323, 10.082, 7.205], [3.034, 5.778, 12.373], [3.167, 3.333, 11.681], [5.176, 6.732, 6.241], [1.083, 5.178, 8.827], [6.45, 5.825, 8.359], [5.37, 0.556, 8.388], [7.648, 6.787, 20.342], [4.492, 6.397, 15.058], [7.545, 4.294, 22.755], [2.435, 5.493, 16.728], [5.581, 9.797, 19.422], [0.604, 5.868, 18.762], [7.546, 8.075, 24.134], [0.55, 6.828, 22.553], [4.045, 4.299, 22.765], [5.796, 5.41, 23.038], [4.044, 8.078, 24.14], [6.042, 8.014, 20.223], [5.796, 0.166, 23.047], [0.545, 4.298, 22.764], [9.295, 1.529, 24.527], [5.764, 5.549, 20.867], [2.294, 1.534, 24.534], [4.045, 2.83, 24.158], [5.796, 1.531, 24.524], [0.422, 7.006, 20.43], [2.38, 4.548, 18.883], [2.297, 6.037, 20.793], [2.296, 9.226, 24.571], [2.295, 3.978, 24.577], [3.654, 3.806, 14.84], [9.431, 0.316, 20.781], [9.292, 3.974, 24.576], [0.548, 9.552, 22.754], [4.038, 1.58, 22.571], [7.457, 5.219, 18.987], [2.294, 6.783, 24.518], [4.317, 1.274, 15.938], [7.544, 1.576, 22.569], [0.974, 1.03, 18.687], [9.115, 2.999, 20.887], [9.184, 5.019, 17.168], [5.513, 4.644, 12.475], [7.586, 6.166, 16.984], [3.754, 3.613, 20.023], [4.033, 6.828, 22.554], [9.211, 9.392, 18.923], [0.547, 8.076, 24.139], [5.797, 9.222, 24.566], [2.295, 0.172, 23.052], [7.545, 9.549, 22.748], [0.734, 8.707, 19.319], [9.686, 10.444, 17.195], [4.044, 9.553, 22.754], [2.269, 10.045, 19.133], [0.545, 2.829, 24.159], [7.726, 1.63, 20.395], [9.296, 6.779, 24.506], [0.356, 1.809, 20.501], [9.295, 5.41, 23.038], [2.295, 5.416, 23.043], [4.189, 6.929, 20.48], [5.762, 0.524, 20.969], [5.798, 3.976, 24.577], [9.249, 2.266, 18.635], [2.211, 0.634, 20.893], [5.794, 6.782, 24.505], [0.547, 1.581, 22.572], [7.545, 2.827, 24.155], [4.037, 5.953, 18.78], [7.509, 10.431, 19.161], [9.294, 9.219, 24.564], [9.394, 5.611, 20.796], [9.598, 4.248, 19.077], [9.297, 0.166, 23.047], [3.667, 8.746, 19.878], [7.544, 6.822, 22.55], [5.467, 4.33, 19.005], [4.028, 4.897, 16.134], [5.762, 9.752, 17.373], [0.965, 3.633, 20.027], [0.923, 9.751, 14.536], [4.227, 10.171, 16.573], [1.423, 1.56, 15.973], [8.7, 0.224, 15.202], [0.462, 5.551, 16.716], [8.255, 7.658, 18.348], [0.008, 1.794, 17.022], [4.057, 0.556, 18.723], [5.864, 4.964, 16.907], [9.26, 2.041, 15.793], [6.283, 2.648, 19.524], [2.628, 9.555, 17.134], [9.16, 8.126, 20.646], [4.125, 1.784, 20.555], [2.922, 1.963, 14.769], [8.95, 8.718, 14.988], [3.915, 3.661, 17.57], [0.673, 7.099, 15.476], [0.7, 3.547, 17.525], [8.225, 6.253, 14.972], [0.235, 8.232, 14.226]]}, "structure_after_r2SCAN": {"cell_angstrom": [10.5, 10.5, 30.0], "elements": "O O Si Si Si Si O Si O O O Si O O O O O O O O Si Si Si Si O O O O O O O Si O O O O O O Si O Si O O O Si Si Si Si O O Si Si Si O O O Si O O O O O O Si Si Si O O O O O O Hf O O O Hf O Hf O O Hf Hf O Hf O O O O Hf O Hf Hf O O O O O O O O O O O O O O O O Hf O O Hf Hf O Hf O O O O Hf Hf Hf O Hf Hf Hf Hf O O O O O O Hf O O O O Hf Hf O O Hf W O O O W O Mg Mg O W O O O O O O Mg Mg O O O O O W", "tags": "010000111110011101010010010000100010011011011011111011111011000100110000112111222221222122211122112221212111111212222112121212211211222112112121111111111111111111111111", "positions_angstrom": [[1.488, 1.186, 7.222], [3.727, 1.257, 10.401], [5.208, 3.607, 6.566], [2.001, 6.512, 8.787], [0.108, 1.765, 7.917], [2.524, 10.424, 6.996], [0.467, 5.393, 11.707], [7.933, 1.278, 12.198], [3.616, 1.193, 13.146], [5.267, 9.529, 10.089], [7.232, 2.718, 12.489], [10.142, 4.735, 8.217], [2.964, 9.984, 8.515], [7.996, 0.405, 13.52], [7.589, 8.62, 10.992], [6.676, 7.837, 16.334], [0.076, 7.246, 5.423], [9.275, 7.977, 12.833], [6.92, 10.474, 6.435], [6.685, 8.09, 13.775], [5.449, 0.636, 6.769], [6.545, 5.991, 6.708], [4.098, 4.699, 11.732], [3.738, 6.014, 6.431], [5.057, 3.62, 8.183], [6.692, 3.931, 10.218], [7.717, 6.801, 5.952], [5.443, 2.107, 6.089], [2.614, 6.814, 5.599], [1.752, 9.341, 6.064], [2.113, 7.052, 10.298], [5.653, 4.68, 9.246], [9.348, 0.839, 7.407], [1.266, 7.563, 7.791], [1.354, 7.681, 12.746], [9.539, 5.99, 7.396], [3.376, 6.123, 8.016], [4.792, 9.309, 15.183], [9.516, 5.505, 10.934], [9.103, 8.836, 6.538], [5.705, 7.964, 15.082], [0.207, 1.503, 9.487], [10.342, 3.314, 7.436], [9.462, 1.671, 11.759], [6.965, 4.132, 11.804], [9.23, 7.217, 6.352], [3.02, 1.706, 11.796], [8.22, 7.804, 14.151], [4.447, 5.179, 10.211], [9.322, 4.569, 9.619], [0.081, 0.858, 10.964], [4.172, 0.146, 9.394], [1.735, 6.433, 11.754], [8.255, 5.157, 11.913], [9.582, 7.079, 10.44], [10.132, 9.733, 10.977], [9.163, 8.438, 11.201], [7.96, 9.428, 8.632], [1.492, 1.141, 11.664], [7.274, 0.638, 10.811], [6.523, 4.466, 6.14], [3.907, 4.44, 6.003], [3.986, 0.092, 6.249], [6.918, 9.749, 10.02], [1.427, 7.761, 6.174], [8.323, 10.082, 7.205], [3.073, 5.786, 12.379], [3.22, 3.342, 11.736], [5.176, 6.732, 6.241], [1.083, 5.178, 8.827], [6.45, 5.825, 8.359], [5.37, 0.556, 8.388], [8.042, 7.012, 20.282], [4.776, 6.63, 15.059], [7.955, 4.546, 22.696], [2.792, 5.693, 16.69], [6.009, 10.02, 19.344], [0.997, 6.096, 18.701], [7.956, 8.327, 24.075], [0.961, 7.08, 22.493], [4.456, 4.552, 22.705], [6.206, 5.662, 22.979], [4.454, 8.33, 24.08], [6.444, 8.246, 20.158], [6.206, 0.418, 22.987], [0.956, 4.551, 22.705], [9.705, 1.781, 24.467], [6.158, 5.79, 20.812], [2.705, 1.786, 24.475], [4.455, 3.082, 24.099], [6.206, 1.783, 24.465], [0.825, 7.218, 20.37], [2.757, 4.764, 18.822], [2.696, 6.272, 20.75], [2.706, 9.478, 24.512], [2.706, 4.23, 24.518], [3.987, 4.007, 14.786], [9.84, 0.557, 20.742], [9.702, 4.226, 24.517], [0.958, 9.805, 22.695], [4.448, 1.833, 22.512], [7.828, 5.445, 18.931], [2.704, 7.036, 24.458], [4.725, 1.569, 15.835], [7.954, 1.828, 22.51], [1.334, 1.23, 18.634], [9.516, 3.229, 20.819], [9.564, 5.26, 17.114], [5.566, 4.693, 12.46], [7.934, 6.365, 16.941], [4.145, 3.834, 19.977], [4.444, 7.081, 22.494], [9.611, 9.594, 18.875], [0.958, 8.328, 24.08], [6.208, 9.474, 24.507], [2.706, 0.424, 22.992], [7.956, 9.801, 22.688], [1.141, 8.923, 19.28], [10.055, 10.646, 17.129], [4.454, 9.805, 22.695], [2.651, 10.255, 19.061], [0.956, 3.081, 24.099], [8.127, 1.863, 20.331], [9.707, 7.031, 24.447], [0.765, 2.038, 20.45], [9.706, 5.662, 22.979], [2.705, 5.668, 22.984], [4.587, 7.169, 20.414], [6.152, 0.746, 20.898], [6.209, 4.228, 24.518], [9.606, 2.491, 18.567], [2.635, 0.88, 20.817], [6.204, 7.034, 24.445], [0.957, 1.833, 22.512], [7.956, 3.079, 24.095], [4.428, 6.176, 18.729], [7.934, 10.649, 19.133], [9.704, 9.471, 24.505], [9.793, 5.841, 20.737], [9.982, 4.467, 19.008], [9.707, 0.418, 22.988], [4.08, 8.986, 19.795], [7.954, 7.075, 22.491], [5.843, 4.542, 18.95], [4.38, 5.088, 16.085], [6.212, 10.069, 17.299], [1.356, 3.859, 19.972], [1.099, 9.975, 14.344], [4.62, 10.518, 16.597], [1.774, 1.779, 15.915], [8.954, 0.424, 15.193], [0.837, 5.798, 16.655], [8.646, 7.878, 18.293], [0.36, 1.988, 16.965], [4.461, 0.781, 18.621], [6.222, 5.146, 16.845], [9.609, 2.232, 15.737], [6.68, 2.869, 19.459], [2.984, 9.877, 17.074], [9.557, 8.349, 20.59], [4.51, 2.002, 20.499], [3.258, 2.159, 14.688], [9.174, 8.909, 14.981], [4.275, 3.865, 17.534], [0.965, 7.428, 15.519], [1.056, 3.753, 17.485], [8.498, 6.443, 14.93], [0.432, 8.425, 14.187]]}, "run_times": ["melt and quench of 2 cells with the learned potential PET-MAD, 64 runs (168 atoms): 2,163 to 6,279 s each on 4 vCPUs (AMD EPYC, Intel Xeon).", "r²SCAN relaxation, 128 runs (168 atoms): 108 to 1,215 s each on 16 vCPUs (AMD EPYC, Intel Xeon).", "HSE06 single point, 4 runs (168 atoms): 489 to 774 s each on 16 vCPUs (AMD EPYC)."]}